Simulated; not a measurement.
{"formula": "BaC2S2O6F6", "space_group": "C2/c", "property": "electric field gradients and quadrupole couplings", "method": {"name": "r²SCAN+rVV10", "program": "dft", "known_error": "In our tests on 74 crystals, 83 quadrupole couplings of various elements lay typically 10% from the measured ones, and within 25% four times in five, though small ones can be far off."}, "notes": ["The gradients are for atoms at rest. Vzz is the tensor's principal value of largest size. A coupling is the size of eQVzz/h, for the isotope's tabulated quadrupole moment Q (Stone, IAEA, INDC(NDS)-0833, 2021). A site's number counts its element's sites in the structure's order.", "The remaining notes are on the crystal's structure and ground state.", "The gap in r²SCAN+rVV10 is typically 20 to 30% too narrow, by our tests."], "caution": "The crystal's structure or ground state is in some doubt; see the notes after the results.", "values": {"sites": {"Ba": {"Vzz_1e21_V_per_m2": 7.38, "asymmetry": 0.26, "isotope": "137Ba", "quadrupole_coupling_size_MHz": 42.1, "highest_NQR_line_MHz": 21.3}, "C": {"Vzz_1e21_V_per_m2": -3.29, "asymmetry": 0.06}, "S": {"Vzz_1e21_V_per_m2": -1.14, "asymmetry": 0.58, "isotope": "33S", "quadrupole_coupling_size_MHz": 1.92, "highest_NQR_line_MHz": 1.01}, "O1": {"Vzz_1e21_V_per_m2": 12.2, "asymmetry": 0.11, "Vzz_axis": "towards a neighbouring S", "isotope": "17O", "quadrupole_coupling_size_MHz": 7.54, "highest_NQR_line_MHz": 2.26}, "O2": {"Vzz_1e21_V_per_m2": 12.1, "asymmetry": 0.12, "Vzz_axis": "towards a neighbouring S", "isotope": "17O", "quadrupole_coupling_size_MHz": 7.5, "highest_NQR_line_MHz": 2.24}, "O3": {"Vzz_1e21_V_per_m2": 11.7, "asymmetry": 0.3, "Vzz_axis": "towards a neighbouring S", "isotope": "17O", "quadrupole_coupling_size_MHz": 7.22, "highest_NQR_line_MHz": 2.13}, "F1": {"Vzz_1e21_V_per_m2": 27.4, "asymmetry": 0.06}, "F2": {"Vzz_1e21_V_per_m2": 27.6, "asymmetry": 0.03}, "F3": {"Vzz_1e21_V_per_m2": 27.6, "asymmetry": 0.03}}}, "structure": {"cell": {"a": 21.574, "b": 4.755, "c": 9.532, "beta": 108.65}, "sites": [["Ba", "4e", 0, 0.0568, 0.25], ["C", "8f", 0.1706, 0.3321, 0.5618], ["S", "8f", 0.0896, 0.4883, 0.5377], ["O", "8f", 0.05, 0.2455, 0.5509], ["O", "8f", 0.0695, 0.4091, 0.885], ["O", "8f", 0.0992, 0.3003, 0.1509], ["F", "8f", 0.1622, 0.1147, 0.4681], ["F", "8f", 0.1976, 0.2405, 0.6994], ["F", "8f", 0.2098, 0.4807, 0.0301]], "relaxed_in": "r²SCAN+rVV10", "starting_structure": "a measured one from the Crystallography Open Database"}, "ground_state": {"method": "r²SCAN+rVV10", "program": "dft", "energy_above_hull_meV_per_atom": 118, "magnetic_order": "none"}, "notes_on_the_results": {"notes": ["By Löwdin's projections, O1's p orbital along the axis of Vzz holds 1.45 electrons, and the two across it 1.76 each on average; O2's p orbital along the axis of Vzz holds 1.45 electrons, and the two across it 1.76 each on average; O3's p orbital along the axis of Vzz holds 1.45 electrons, and the two across it 1.75 each on average. These counts move charge from anions to cations, so they compare only between sites with like neighbours, and to about 0.03 electron. In our tests such counts followed large changes of a gradient, but not always those of about 10%.", "The remaining notes are on the crystal's structure and ground state.", "The crystal's relaxation moved far from the starting structure.", "Its volume ends 9% smaller than in the measured structure from which it began. The calculation leaves out thermal and zero-point expansion."]}, "run_times": {"this_property": ["r²SCAN+rVV10 single point with electric field gradients (34 atoms, 96 k-points): 18 s on 16 vCPUs (AMD EPYC).", "r²SCAN+rVV10 single point (34 atoms, 96 k-points): 28 s on 16 vCPUs (AMD EPYC).", "Together these used 12 vCPU-minutes."]}}